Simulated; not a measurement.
{"formula": "NaC10NF14", "space_group": "P-1", "property": "refractive index and optical absorption", "method": {"name": "r²SCAN+rVV10 by independent particles, moved to HSE06's gap, without excitons, local fields, phonons or spin–orbit coupling", "program": "dft", "known_error": "In our tests on 54 crystals with direct gaps over 1.2 eV, it missed the refractive index measured below the gap by 3% on average, while Abbe numbers were about a quarter too high, and absorption near the edge was often only half the measured."}, "notes": ["Local fields would lower the index and the absorption most for light polarised perpendicular to its chains.", "The onsets rest on HSE06's gap, which is too narrow in such halides, and leave out excitons, which lower a real edge and so take back part of that error. In our tests on five, that gap lay from 1.5 eV under the measured edge of absorption to 0.3 above it.", "The remaining notes are on the crystal's structure and ground state.", "The gap of a halide in r²SCAN+rVV10 is typically 25 to 35% too narrow, by our tests."], "values": {"refractive_index_at_long_wavelengths": 1.56, "electronic_permittivity": 2.44, "refractive_index_at_589_nm": 1.58, "refractive_index_at_589_nm_by_polarisation": {"at 42° from b": 1.44, "at 20° from a": 1.62, "at 24° from c": 1.69}, "birefringence_at_long_wavelengths": 0.222, "birefringence_at_589_nm": 0.247, "abbe_number": 37, "onset_of_direct_absorption_at_1_per_μm_eV": 5.51, "onset_above_band_gap_eV": 0.4, "onset_of_direct_absorption_at_10_per_μm_eV": 5.66, "direct_absorption_at_589_nm_per_μm": 0, "efficiency_of_an_ideal_solar_cell_0.5_μm_thick_by_direct_absorption_percent": 0.0}, "structure": {"cell": {"a": 6.859, "b": 9.65, "c": 10.324, "alpha": 63.64, "beta": 75.2, "gamma": 74.42}, "sites": [["Na", "2i", 0.1825, 0.0966, 0.4971], ["C", "2i", 0.0633, 0.7782, 0.7739], ["C", "2i", 0.1313, 0.5584, 0.6896], ["C", "2i", 0.189, 0.7696, 0.3158], ["C", "2i", 0.2051, 0.7109, 0.663], ["C", "2i", 0.2757, 0.7655, 0.1807], ["C", "2i", 0.285, 0.8106, 0.3954], ["C", "2i", 0.4284, 0.6593, 0.7018], ["C", "2i", 0.4318, 0.1493, 0.8127], ["C", "2i", 0.4679, 0.805, 0.116], ["C", "2i", 0.4765, 0.852, 0.3228], ["N", "2i", 0.1842, 0.8332, 0.5222], ["F", "2i", -0.0011, 0.7349, 0.3719], ["F", "2i", 0.055, 0.6756, 0.9117], ["F", "2i", 0.0677, 0.4073, 0.3261], ["F", "2i", 0.1252, 0.9051, 0.7626], ["F", "2i", 0.1311, 0.1712, 0.2552], ["F", "2i", 0.1482, 0.4433, 0.8223], ["F", "2i", 0.1772, 0.7234, 0.1123], ["F", "2i", 0.2377, 0.5005, 0.5911], ["F", "2i", 0.2499, 0.106, 0.875], ["F", "2i", 0.4233, 0.0971, 0.6142], ["F", "2i", 0.4446, 0.5572, 0.8395], ["F", "2i", 0.4462, 0.2004, 0.0132], ["F", "2i", 0.4455, 0.4053, 0.3871], ["F", "2i", 0.503, 0.7857, 0.6802]], "relaxed_in": "r²SCAN+rVV10", "starting_structure": "a measured one from the Crystallography Open Database"}, "ground_state": {"method": "r²SCAN+rVV10", "program": "dft", "energy_above_hull_meV_per_atom": 273, "magnetic_order": "none"}, "notes_on_the_results": {"notes": ["Every transition is moved up by 1.17 eV, which makes the least direct gap 5.12 eV, as in HSE06. That is also its band gap, to within 0.02 eV.", "The transition across r²SCAN+rVV10's least direct gap, at Γ, is forbidden or nearly so: its Kane energy 2|p|²/m is under 0.01 eV. The first transition at that point whose mean Kane energy is 1 eV or more lies 0.60 eV higher.", "Direct absorption that is under 1 per μm, but can still matter in a thick piece, begins at the least direct gap of 5.12 eV.", "Some polarisation reaches 1 per μm at 5.39 eV, and at 5.89 eV all of them do, a spread of 0.50 eV. The first polarisation lies at 34° from a and the last at 48° from b, 85° apart.", "Up to 12 eV, the mean ε₂, smoothed by 0.1 eV, has peaks of 3.9 at 6.4 eV, 0.59 at 8.0 eV and 0.92 at 10.1 eV."]}, "run_times": {"this_property": ["HSE06 single point with band energies (52 atoms, 12 k-points, bands at 6 k-points): 37 s on 16 vCPUs (AMD EPYC).", "r²SCAN+rVV10 single point with independent-particle optics (52 atoms, 36 k-points, 287 bands, k·p interpolation between the k-points): 66 s on 16 vCPUs (AMD EPYC).", "r²SCAN+rVV10 single point with independent-particle optics (52 atoms, 36 k-points, 1 k-point for the optics, 82 empty bands): 41 s on 16 vCPUs (AMD EPYC).", "Together these used 38 vCPU-minutes."]}}